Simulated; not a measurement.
{"formula": "ZnVO(AsO4)", "space_group": "Pnma", "property": "relaxed structure and formation energy", "method": {"name": "r²SCAN", "program": "dft", "known_error": "On oxides and halides in our tests, it missed measured formation enthalpies by 0.07 eV per atom and volumes by 1% on average. Its competing phases and elements may have used any of our builds. Put on one zero, their energies agreed within 0.13 meV per atom in nine of ten, but about one magnetic run in fifty ended in another state."}, "notes": ["The hull is built from a list of measured and predicted phases of these elements, in the same method. Most of those were relaxed by a learned potential and then loosely by DFT, which in a few left the potential's cell as it was.", "In our tests the cohesive energies of 22 transition metals missed by 0.4 eV per atom on average, and a compound carries its elements' errors in proportion.", "A label such as O1 counts that element's sites, in the structure's order.", "r²SCAN can choose the wrong magnetic order, or give one to a crystal that really has none."], "caution": "Some of these results are doubtful; see the notes after them.", "structure": {"cell": {"a": 8.63, "b": 5.935, "c": 8.049}, "sites": [["Zn", "4c", 0.1714, 0.25, 0.3331], ["V", "4a", 0, 0, 0], ["As", "4c", 0.2028, 0.25, 0.711], ["O", "4c", 0.0815, 0.25, 0.1229], ["O", "4c", 0.0815, 0.25, 0.5502], ["O", "4c", 0.3887, 0.25, 0.6369], ["O", "8d", 0.1808, 0.0193, 0.8355]], "relaxed_in": "r²SCAN", "before_relaxation": {"source": "a calculated one from the Materials Project", "space_group": "P2_12_12_1", "cell": {"a": 6.226, "b": 8.203, "c": 8.362}, "sites": [["Zn", "4a", 0.0896, 0.1439, 0.317], ["V", "4a", 0.2399, 0.7548, 0.4945], ["As", "4a", 0.0047, 0.0827, 0.6838], ["O", "4a", 0.0049, 0.1457, 0.0998], ["O", "4a", 0.0119, 0.3885, 0.8963], ["O", "4a", 0.0449, 0.217, 0.5303], ["O", "4a", 0.2265, 0.0756, 0.8117], ["O", "4a", 0.2299, 0.629, 0.717]]}}, "values": {"formation_energy_eV_per_atom": -1.859, "energy_above_hull_meV_per_atom": 79, "cohesive_energy_eV_per_atom": 4.76, "band_gap_eV": 1.03, "gap_is_direct": false, "least_direct_gap_eV": 1.14, "density_g_per_cm3": 4.37, "volume_Å3_per_atom": 12.88, "magnetic_order": "antiferromagnetic", "kind_of_order_is_decided_in_this_method": true, "net_moment_μB_per_formula_unit": 0.0, "dimensions_of_bonding": 3, "is_polar": false, "nearest_neighbours_Å": {"As–O": 1.66, "Zn–O": 1.86, "V–O": 1.92}, "neighbours": {"Zn": "4 O (1 at 1.86, 1 at 1.91 and 2 at 2.04 Å) [ZnO₄ tetrahedron, angles 103 to 131°]", "V": "6 O (2 at 1.92, 2 at 2.05 and 2 at 2.08 Å) [VO₆ octahedron, angles 84 to 96°]", "As": "4 O (1 at 1.66 and 3 at 1.71 Å) [AsO₄ tetrahedron, angles 107 to 113°]", "O1": "1 Zn at 1.86 Å and 2 V at 1.92 Å", "O2": "1 As at 1.66 Å and 1 Zn at 1.91 Å (As–O–Zn 117°)", "O3": "1 As at 1.71 Å and 2 V at 2.08 Å", "O4": "1 As at 1.71 Å, 1 Zn at 2.04 Å and 1 V at 2.05 Å"}, "shortest_distances_of_other_pairs_Å": {"V–V": 2.97, "Zn–V": 3.4}, "lowest_mixture_of_other_formulas": [{"formula": "Zn2V2O7", "space_group": "C2/c", "share_of_atoms": 0.688, "formation_energy_eV_per_atom": -2.244, "structure_is_from": "the Materials Project"}, {"formula": "As2O3", "space_group": "P2_1/c", "share_of_atoms": 0.312, "formation_energy_eV_per_atom": -1.265, "structure_is_from": "the Materials Project"}], "energy_above_that_mixture_meV_per_atom": 79}, "notes_on_the_results": {"notes": ["DFT reaches this structure both by itself and after a learned potential has taken the relaxation's first steps. No distortion of lower symmetry was looked for, except any that an order of spins or orbitals brings, so the crystal may be unstable against one.", "The crystal's relaxation began in space group P2_12_12_1 with 32 atoms in the primitive cell, and ended within 0.03 Å of the higher symmetry of space group Pnma.", "Through its 4 O, Zn shares corners with 4 V and 3 As. Through its 6 O, V shares edges with 2 V, and corners with 4 Zn and 4 As. Through its 4 O, As shares corners with 3 Zn and 4 V.", "The formation energy is relative to hcp Zn, bcc V, black As (not its usual form) and O₂ molecules.", "No other structure of this formula was found to lie lower.", "The band gap is indirect, from a point near k = (0, 0.5, 0.34) to Γ. The least direct gap lies at the zone-boundary point k = (0, 0.5, 0). Here k is in the reciprocal axes of the conventional cell.", "Without a U, the gap in r²SCAN of a compound with moments on an open d shell can be several times too narrow."]}, "run_times": {"relaxation_and_ground_state": ["The learned potential PET-OMat, first guess at the structure, which DFT may not use (32 atoms): 18 s on 4 vCPUs (AMD EPYC).", "r²SCAN single point, 16 runs: from 15 s (32 atoms, 36 k-points, light settings) to 7.0 min (32 atoms, 96 k-points, spin-polarised) on 4 vCPUs, summing to 27 min.", "r²SCAN single point, 3 runs (spin-polarised): from 26 s (32 atoms, 128 k-points) to 31 s (64 atoms, 16 k-points, light settings) on 16 vCPUs (AMD EPYC), summing to 83 s.", "r²SCAN single point (64 atoms, 16 k-points, spin-polarised, light settings): 4 s on one H100 GPU.", "r²SCAN relaxation, 4 runs (spin-polarised): from 35 s (32 atoms, 24 k-points, 8 steps) to 1.8 min (64 atoms, 24 k-points, 8 steps) on 16 vCPUs, summing to 4.8 min.", "r²SCAN relaxation, 2 runs (32 atoms, spin-polarised): 3.0 min (54 k-points, 4 steps) and 6.3 min (24 k-points, 11 steps) on 4 vCPUs.", "r²SCAN single point with band energies (32 atoms, 128 k-points, bands at 46 k-points, spin-polarised): 77 s on 16 vCPUs (Intel Xeon).", "r²SCAN single point with band energies (32 atoms, 128 k-points, bands at 26 k-points, spin-polarised): 3.9 min on 4 vCPUs (Intel Xeon 6975P-C).", "Together these used 4.7 vCPU-hours and 4 s of an H100."]}}